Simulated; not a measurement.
{"formula": "GdFe3(BO3)4", "space_group": "R32", "property": "the gap and the moments in a hybrid functional", "method": {"name": "a hybrid functional, starting from the crystal as relaxed in r²SCAN+U (U = 2.5 eV on Fe)", "program": "dft", "settings": {"hybrid": "r2SCAN0"}, "run_in": "r²SCAN0", "as_run": ["The DFT code calculated the crystal as relaxed in r²SCAN+U, with no atom moved and in its magnetic order, in r²SCAN0, which has 25% exact exchange at every range, with the rest of exchange and correlation from r²SCAN."], "in_general": "Bands and any moments are made self-consistent in the hybrid from the ground state's magnetic order, with atoms held and without spin–orbit coupling. The less a crystal screens, the more exact exchange it needs. In our tests against 125 nonmagnetic solids' measured gaps, HSE06 was mostly nearer where PBE0 gave under 5 eV, which averaged 0.5 too wide. PBE0 was nearer above. Beyond 6.5 eV both fell short. The DFT code gives the levels and the moments, and our own scripts find the band edges among them."}, "notes": ["The DFT code calculated the crystal as relaxed in r²SCAN+U, with no atom moved and in its magnetic order, in r²SCAN0, which has 25% exact exchange at every range, with the rest of exchange and correlation from r²SCAN."], "structure": {"cell": {"a": 9.578, "c": 7.6}, "sites": [["Gd", "3a", 0, 0, 0], ["Fe", "9d", 0.5488, 0, 0], ["B", "3b", 0, 0, 0.5], ["B", "9e", 0.4489, 0, 0.5], ["O", "9e", 0.5923, 0, 0.5], ["O", "9e", 0.8562, 0, 0.5], ["O", "18f", 0.0237, 0.2112, 0.1826]], "relaxed_in": "r²SCAN+U (U = 2.5 eV on Fe)", "starting_structure": "a measured one from the Crystallography Open Database"}, "values": {"band_gap_by_r²SCAN0_in_eV": 5.22}, "notes_on_the_results": {"notes": ["Band gap (r²SCAN0): 5.22 eV, direct. That is in the zone of the magnetic cell, which is twice as large as the crystal's primitive cell and folds its bands. r²SCAN+U's own gap is 2.67 eV, and its least direct gap is 2.69 eV.", "Moments in r²SCAN0: Gd 6.93 (6.90 before), Fe 4.15 (4.04 before) μB, with a net moment of 0.00 μB per formula unit."]}, "run_times": {"this_calculation": ["r²SCAN0 single point with band energies (40 atoms, 3×3×3 k-mesh, bands at 3 k-points, spin-polarised): 2.2 min on 16 vCPUs (AMD EPYC)."]}}